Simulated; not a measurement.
{"formula": "Li3Zn2SbO6", "space_group": "C2/m", "property": "point defect", "of": {"defect": "O vacancy", "site": ["O", "4i", 0.263, 0, 0.7284]}, "method": {"name": "DD-RSH-CAM supercell at one k-point, with the atoms held where r²SCAN left them after a search in PBEsol, and corrected for its size", "program": "Our DFT code for the hybrid's energies, with VASP 6.6.1 for the search and the defect's orbitals, our DFT code for the band gap and the permittivities, and pydefect 0.10.1 for the correction", "known_error": "Seven anion vacancies' levels were 0.2 eV from measured ones on average. Those checks against measurement, and any on this hybrid's levels in the notes, took its energies from VASP, and weren't repeated with our DFT code's, which are used here."}, "notes": ["In our tests on nine oxides of Zn, Cd or main-group metals, DD-RSH-CAM's gap was always wider than the measured one, by 0.7 eV on average. So this gap may be too wide, and levels may lie nearer one edge or both than is given.", "The remaining notes are on the crystal's structure and ground state.", "The gap in r²SCAN is typically 20 to 30% too narrow, by our tests."], "caution": "Some of these results are doubtful; see the notes after them.", "values": {"host_band_gap_eV": 6.36, "stable_charges": [2, 0], "further_charges_may_be_stable": true, "transition_levels": [{"charges": "+2/0", "above_valence_band_eV": 3.69, "below_conduction_band_eV": 2.66}]}, "structure": {"cell": {"a": 5.246, "b": 9.035, "c": 5.181, "beta": 110.21}, "sites": [["Li", "2a", 0, 0, 0], ["Li", "4g", 0, 0.329, 0], ["Zn", "4h", 0, 0.1664, 0.5], ["Sb", "2d", 0, 0.5, 0.5], ["O", "4i", 0.263, 0, 0.7284], ["O", "8j", 0.235, 0.3425, 0.7356]], "relaxed_in": "r²SCAN", "starting_structure": "a calculated one from the Materials Project"}, "ground_state": {"method": "r²SCAN", "program": "our DFT code", "energy_above_hull_meV_per_atom": 13, "magnetic_order": "none"}, "notes_on_the_results": {"notes": ["Charges from +2 to 0 were calculated, in a supercell of 96 atoms whose images lie 10.4 Å apart. There, at one mean-value k-point, away from Γ, VASP relaxed seven defect structures with PBEsol, and then, with r²SCAN, the best at each charge that the defect held. A relaxation stops, often at its first step in the second functional, once it is predicted to gain under 4 meV more in the first or 8 meV in the second, and that gain is counted. One that runs out of steps may have up to 50 meV left. The size correction (after Kumagai and Oba) uses a static permittivity of 14 to 25 by axis. Of two sites it is on the one that is lowest at a charge of +2, by 0.24 eV in PBEsol. Its other charges were started only there, and on another site its levels may differ.", "VASP then ran DD-RSH-CAM on three of the defect's structures and on the perfect cell, with the atoms held. Those are the states that were stable in r²SCAN or might become so, and the hybrid hasn't tested any other charge. The valence-band top is the perfect cell's highest level, moved by r²SCAN's step from its k-point to the true top, and the gap of 6.4 eV is DD-RSH-CAM's by our DFT code. These values leave out spin–orbit coupling, which hardly changes the ground state's gap. DD-RSH-CAM's share of exact exchange falls from 100% at short range to 28% at long range, which is the inverse of the crystal's electronic permittivity, and is half way between at 0.3 Å. Our DFT code then ran each of VASP's DD-RSH-CAM supercells again, with its own PAW files, starting from VASP's spins, and sought no other spin. The hybrid's energies and forces, the potentials for its size corrections and the perfect cell's levels are all our DFT code's. VASP's runs give only the shapes and heights of the defect's orbitals, which decide whether a state counts, and the atoms' shares of the spin.", "As the Fermi level rises through the gap, the defect's charge goes from +2 to 0. (+2/0) lies 3.69 eV above the valence-band top and 2.66 eV below the conduction-band bottom. It takes more than one electron at once, but there the charge +1 lies 0.06 eV higher, so near that a negative U isn't shown. No negative state was found to be stable in the gap.", "Counting from the valence-band top, the study from r²SCAN's energies, in HSE06's gap of 4.5 eV, has (+2/+1) at 2.25 eV; (+1/0) at 2.32 eV. That puts (+2/+1) 2.30 eV and (+1/0) 2.23 eV below HSE06's conduction-band bottom.", "At a charge of +2, its nearest Sb (at first 1.99 Å away) moves about 0.2 Å outwards, its 2 nearest Zn (at first 2.11 Å away) move about 0.15 Å outwards, and its 3 nearest Li (at first 2.17 to 2.29 Å away) move about 0.25 Å outwards. At a charge of 0, its nearest Sb (at first 1.99 Å away) moves about 0.25 Å inwards, its 2 nearest Zn (at first 2.11 Å away) move about 0.1 Å outwards, and its 3 nearest Li (at first 2.17 to 2.29 Å away) move about 0.25 Å outwards.", "At a charge of +1, DD-RSH-CAM leaves a force of 1.2 eV/Å, net of any in the perfect cell, on an atom of a localised state that misses being stable by 0.06 eV, so that state might gain up to some tenths of an eV by relaxing.", "No run was made at a negative charge, since the search stops where PBEsol shows no level of the defect's own for more electrons, so such a state isn't ruled out."]}, "run_times": {"this_property": ["Our DFT code, r²SCAN DFPT permittivity and Born charges with their ground state (12 atoms, 100 k-points, further k-points of its own for the field's response): 10 s on 16 vCPUs (AMD EPYC).", "Our DFT code, RPA@r²SCAN dielectric matrix at one q-point with its ground state (12 atoms, 5 k-points, 1,034 empty bands, 150 eV screening cutoff): 13 s on 16 vCPUs (AMD EPYC).", "Our DFT code, DD-RSH-CAM single point (12 atoms, 40 k-points): 19 s on 16 vCPUs (AMD EPYC).", "Our DFT code, DD-RSH-CAM's screened stand-in single point with band energies (12 atoms, 40 k-points, bands at 2 k-points): 39 s on 16 vCPUs (AMD EPYC).", "Our DFT code, r²SCAN single point (12 atoms, 100 k-points): 9 s on 4 vCPUs (AMD EPYC).", "Our DFT code, HSE06 single point with band energies (12 atoms, 40 k-points, bands at 2 k-points): 23 s on 16 vCPUs (AMD EPYC).", "Our DFT code, r²SCAN single point with band energies (12 atoms, 180 k-points, bands at 4 k-points): 12 s on 4 vCPUs (AMD EPYC).", "Our DFT code, r²SCAN DFPT Γ-point phonons, permittivity and Born charges with their ground state (12 atoms, 100 k-points, further k-points of its own for the field's response): 21 s on 16 vCPUs (AMD EPYC).", "pydefect, finite-size charge corrections, 11 runs: 2 to 4 s each on 4 vCPUs, summing to 25 s.", "Our DFT code, DD-RSH-CAM single point of a supercell, 4 runs (1 k-point): from 3.1 min (95 atoms) to 8.3 min (95 atoms, spin-polarised) on 4 vCPUs (Intel Xeon), summing to 24 min.", "Its runs, timed or not, include those on the perfect crystal, and the semilocal search for the defect's structures."]}}